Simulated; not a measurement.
{"step": "IrO(Cp)* → Ir(Cp)* + O*", "abbreviations": {"Cp": "cyclopentadienyl, C5H5"}, "face": "Ir(211)", "about": "Part of a network of reactions for the thermal atomic layer deposition of Ir on itself. The slab was cut from the crystal at rev-vdW-DF2's lattice (a = 3.859 Å), and is 8.5 Å thick, with its lowest 50% of atoms held. It has (111) terraces three atoms wide, between (100) steps. In rev-vdW-DF2's tests of this slab with Cl, CO and an adatom, a finer k-mesh than the energies' moved an energy of adsorption by up to 0.008 eV (0.4%), a wider cell (where the site was the same) by 0.009 eV (0.5%), and more held layers by 0.02 eV (1.2%), where the percentages are of those energies' mean size.", "method": "Plane-wave PAW DFT in our DFT code. rev-vdW-DF2 made the structures and vibrations, from starts that learned potentials proposed, and r²SCAN+rVV10, optB88-vdW and RPBE are single points on those structures. optB88-vdW is close kin to rev-vdW-DF2, so their agreement shows little, and RPBE has no dispersion, so it binds large fragments too weakly. A star marks what is adsorbed. Each fragment is alone in its cell on a clean face, where a film that grows is crowded and rough. Energies are electronic, with no zero-point energy unless they say so. The slab is Ir72, with its lowest 36 atoms held, in a cell of 1.09 nm² by 25 Å, with a dipole correction. Its k-mesh is 2×2 shifted for structures and 3×3 shifted for energies, which are extrapolated from a Gaussian smearing of 0.2 eV. Each energy had a search for lower electronic states. rev-vdW-DF2's also tested for a magnet, and the other methods have spin only where it found one. Wavenumbers are with the slab held still, so by the reduced mass the stretch of a bond to one of its atoms is too low, by up to about half where that atom is much the lighter. Reactants and products are each at their lowest found, and apart, from runs that aren't among those timed here. Atoms count as bonded within 1.22 times the sum of their covalent radii plus 0.1 Å, and hollows of different stacking aren't told apart.", "search": "The learned potential PET-MAD began 18 scans and 40 guesses with the bonds half made, and refined the lowest, which it also tried at 24 other places. Another learned potential climbed from 32 copies of the lowest tops. DFT tried 3 of the lowest paths, and a lower one may exist. Moves between sites and conformers are taken to be faster than the step. One calculator jumped between all these structures, which is the likely cause of any warning on its trajectory's energy.", "known_errors": ["Against 15 barriers of small molecules on Ru, Rh, Ir and NiAl, derived from measurements (three are those of functionals that match molecular beams, one of them RPBE), the mean absolute error was 0.41 eV (46% of the mean size) in rev-vdW-DF2, 0.50 (55%) in r²SCAN+rVV10, 0.35 (39%) in optB88-vdW and 0.16 (18%) in RPBE. On average rev-vdW-DF2 put the 7 from the gas 0.56 eV (77%) too low, the 5 splittings on the surface 0.29 eV (31%) too low and the 3 recombinations 0.28 eV (22%) too high. In rev-vdW-DF2, 29 differences between them of over 0.2 eV (0.87 on average) were 58% off, and 86% had the right sign. So rev-vdW-DF2 missed our pass mark (0.2 eV and 25%, with differences under 50% off and 85% right in sign). RPBE met it. Trends between faces are barely tested. No measured case had a halogen, a precursor or a large ligand, or was on Mo or a silicide.", "In all 26 whole reactions that were checked against tabulated enthalpies (of metal halides, carbonyls and RuO₄), all four methods put the way from the gaseous precursor to the film too far uphill, by a mean 1.6 to 1.9 eV a molecule (47% to 57% of the mean size). Their spread doesn't show this error, and how it's shared among the steps is unknown.", "A random 162 steps were searched again on PET-MAD alone, about three times as hard and from another seed. In rev-vdW-DF2 its top was over 0.1 eV lower (about 14% of a typical barrier) in 24, and that much higher in 11. Only 10 of the lower ones were converged saddles that lead to the products, and those were at most 0.5 eV lower.", "As a test of the program alone, VASP made r²SCAN+rVV10 single points on the same structures for 1099 steps of smaller fragments without spin. Its barriers differed from our DFT code's by a mean 0.004 eV (0.6% of their mean size), and by at most 0.03."], "outcome": "The top is a saddle that was converged on DFT's forces, with a negative curvature along its mode. DFT relaxations from its two sides gave the structures before and after it. Those could stop at 0.05 eV/Å, so either may be a shelf and no true minimum.", "top_above_the_reactants_eV": {"rev-vdW-DF2": 0.35, "r²SCAN+rVV10": 0.39, "optB88-vdW": 0.33, "RPBE": 0.4, "range": "0.07 eV, 19% of their mean size (0.06 eV without RPBE)"}, "reaction_energy_eV": {"rev-vdW-DF2": -0.88, "r²SCAN+rVV10": -0.88, "optB88-vdW": -0.91, "RPBE": -1.02, "range": "0.14 eV, 15% of their mean size (0.03 eV without RPBE)", "signs": "agree"}, "rates": {"about": "By transition-state theory, at kT/h over the highest in free energy of the top and the two sides, with no tunnelling, diffusion or count of equivalent paths. Where two fragments meet, a constant is per site, and is to be multiplied by both coverages. The adsorbate's atoms vibrate harmonically on a rigid slab, with imaginary modes and those under 50 cm⁻¹ raised to that, which understates the entropy of what is loosely bound.", "°C": [200, 300, 400], "forward": {"rev-vdW-DF2_zero_point_change_to_the_top_eV": -0.03, "rev-vdW-DF2_prefactor_over_the_top_at_300_°C_per_s": "3.7e+12", "log10_rate_constant_per_s": {"rev-vdW-DF2": [9.1, 9.7, 10.2], "r²SCAN+rVV10": [8.7, 9.4, 9.9], "optB88-vdW": [9.3, 9.9, 10.3], "RPBE": [8.6, 9.3, 9.8], "range": [0.7, 0.6, 0.5], "range_without_RPBE": [0.6, 0.5, 0.4]}}, "backward": {"rev-vdW-DF2_zero_point_change_to_the_top_eV": -0.01, "rev-vdW-DF2_prefactor_over_the_top_at_300_°C_per_s": "2.7e+12", "log10_rate_constant_per_s": {"rev-vdW-DF2": [-0.6, 1.7, 3.3], "r²SCAN+rVV10": [-1.0, 1.4, 3.0], "optB88-vdW": [-0.7, 1.6, 3.2], "RPBE": [-2.6, 0.0, 1.9], "range": [2.0, 1.7, 1.4], "range_without_RPBE": [0.4, 0.3, 0.3]}}}, "in_rev-vdW-DF2": {"apart": {"IrO(Cp)*": "Ir to 5 Ir; C to 1 Ir (×4); O to 1 Ir", "Ir(Cp)*": "Ir to 5 Ir; C to 1 Ir (×3)", "O*": "O to 2 Ir"}, "along_the_path": {"before": {"eV_against_the_top_on_the_structures_mesh": -0.09, "parting_Ir1–O12_Å": 2.05, "bonded": "Ir to 5 Ir; C to 1 Ir (×4); O to 2 Ir"}, "top": {"eV_against_the_top_on_the_structures_mesh": 0.0, "parting_Ir1–O12_Å": 2.44, "bonded": "Ir to 5 Ir; C to 1 Ir (×4); O to 2 Ir"}, "after": {"eV_against_the_top_on_the_structures_mesh": -0.18, "parting_Ir1–O12_Å": 3.02, "bonded": "Ir to 5 Ir; C to 1 Ir (×4); O to 3 Ir"}}, "at_the_top": {"bonds_to_the_slab_Å": {"Ir1–Ir(s)": [2.55, 2.57, 2.61, 2.71, 2.72], "C2–Ir(s)": [2.27], "C4–Ir(s)": [2.2], "C6–Ir(s)": [2.2], "C8–Ir(s)": [2.24], "O12–Ir(s)": [2.05, 2.08]}, "own_bonds_Å": {"C2–C4": 1.44, "C4–C6": 1.49, "C6–C8": 1.44, "Ir1–C10": 2.09, "C2–C10": 1.48, "C8–C10": 1.48}, "bader_charge_e": -0.67, "bader_charges_e": {"Ir1": 0.23, "C2": -0.09, "C4": -0.09, "C6": -0.08, "C8": -0.09, "C10": -0.12, "O12": -0.79}, "work_function_eV": {"clean": 5.53, "with_it": 4.53}, "d_band_centre_of_the_bonded_atoms_when_clean_eV": -2.13, "largest_move_of_a_slab_atom_Å": 0.18, "wavenumbers_cm-1": "166i 102 112 132 143 152 169 287 336 363 407 468 582 619 756 758 787 797 819 885 897 918 937 961 1023 1041 1221 1244 1284 1327 1358 3020 3093 3101 3113 3119", "structure_Å": "Ir1 0.00 0.00 0.71; C2 -2.05 -0.65 2.38; H3 -2.61 0.19 2.79; C4 -2.61 -1.93 2.06; H5 -3.64 -2.22 2.28; C6 -1.50 -2.93 2.05; H7 -1.67 -3.99 2.23; C8 -0.28 -2.24 2.36; H9 0.61 -2.71 2.76; C10 -0.58 -0.80 2.55; H11 -0.05 -0.23 3.33; O12 2.30 0.80 0.89; Ir(s) -1.10 0.97 -1.40; Ir(s) 1.06 -0.85 -1.45; Ir(s) 1.35 1.79 -0.64; Ir(s) -2.52 -0.82 0.17; Ir(s) -0.40 -2.64 0.16; Ir(s) 3.48 0.03 -0.65"}}, "notes_on_the_results": {"doubts": ["IrO(Cp)* has a ring that lies on the slab, and holds its Ir by only one carbon, so it's well on the way to splitting."]}, "run_times": ["a search for a fragment's poses with the learned potential PET-MAD (84 atoms): 723 s on 16 vCPUs (AMD EPYC).", "a search for a step's saddles with the learned potential PET-MAD (84 atoms): 506 s on 16 vCPUs (AMD EPYC).", "rev-vdW-DF2 search for a saddle and its ends in our DFT code, with the learned potential PET-MAD choosing the steps, 2 runs (84 atoms): 397 to 675 s each on 16 vCPUs (AMD EPYC).", "rev-vdW-DF2 relaxation of a slab in our DFT code (72 atoms): 37 s on 16 vCPUs (AMD EPYC).", "rev-vdW-DF2 single point on a slab in our DFT code, with a search for lower electronic states, 3 runs (72 to 84 atoms): 23 to 417 s each on 16 vCPUs (AMD EPYC, Intel Xeon).", "r²SCAN+rVV10 single point on a slab in our DFT code, with a search for lower electronic states, 2 runs (72 to 84 atoms): 120 to 158 s each on 16 vCPUs (AMD EPYC).", "optB88-vdW single point on a slab in our DFT code, with a search for lower electronic states, 2 runs (72 to 84 atoms): 48 to 68 s each on 16 vCPUs (AMD EPYC).", "RPBE single point on a slab in our DFT code, with a search for lower electronic states, 2 runs (72 to 84 atoms): 37 to 60 s each on 16 vCPUs (AMD EPYC).", "searches for saddles and their ends with a learned potential, and not DFT (84 atoms): 30 s on one shared H100.", "rev-vdW-DF2 force constants of an adsorbate by finite differences in our DFT code, 2 runs (84 atoms): 1,021 to 1,747 s each on 16 vCPUs (Intel Xeon)."]}